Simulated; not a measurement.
{"property": "cleavage", "host": "Mo", "host_structure": "bcc", "plane": "(2 1 0)", "series": ["The cleavage of bcc Mo", "The cleavage of bcc crystals on (2 1 0)"], "definition": "The work of separation is the energy to part the crystal at a cut, per unit area, and so is the sum of the two new faces' energies. The rigid one moves the two sides apart with no atom relaxed, and the traction is its slope with the opening. The cut is the one with the lowest relaxed work that was found in the plane's own cell, and the lowest work also counts any wider cell that was searched. Griffith's toughness is the stress intensity at which a sharp mode-I crack on this plane releases the lowest work, by anisotropic elasticity in plane strain. It is given as a range over the directions of the crack's front. It leaves out lattice trapping and plastic flow, so a ductile metal's real toughness is far higher. The z axis is the plane's normal, so a slab's upper face is (2 1 0).", "method": "r²SCAN in VASP 6.6.1 (a patched build), on 22 atoms that are 15.5 Å thick, in a cell of 3.15 × 7.05 Å, with about 12.5 Å of vacuum once they're apart. The learned potential PET-MAD ranked 1 cut of the plane's own cell, and searched the lowest for other forms, in 32 relaxations from shakes and bursts of heat. It searched 3 doubled cells likewise, for reconstructions and stepped cuts, in 165 more. r²SCAN then relaxed the starts that are listed, and every value and structure here is DFT's. No atom was added or removed, and a reconstruction of a longer period would be missed. Proposed forms in which a layer peels off, or a whole dense plane of a clean face slides onto other sites, were left out, since in a metastable crystal they begin another phase. The slab's middle, with 6 of its atoms, was held as in the crystal. The rest was relaxed on 54 k-points, and the energy is on 128 k-points, with Methfessel–Paxton smearing of 0.16 eV and, where its faces differ, a dipole correction. A relaxation had that only if the slab has a gap and its two vacuum levels differ by over 1 eV. The closed cell has the same points in the plane, and its cut was opened by lengthening its third vector, with fewer points along that as it opens, which can move the curve's tail by up to 3% of the work. All values are from plane waves to 600 eV and the PAW dataset Mo_sv_GW. Stresses were corrected for the basis's Pulay stress. Moments, parallel on each face, were tried on any d elements among the atoms that lose bonds. A magnetic state is given if it's over 4 meV lower, so where moments are just setting in, a traction can be too high by a few per cent of the peak. PBEsol, RPBE and r²SCAN+rVV10 repeated the key energies, and the traction at r²SCAN's peak, as single points on its structures, strained to their own lattices, but for r²SCAN+rVV10, which is on r²SCAN's. The other functionals had the starting moments of r²SCAN's magnetic states, and tried no others. Bader's charges are from critic2. Neighbours are listed out to 3.33 Å, or to 1.22 times the nearest one's distance if that is more, and gaps are those on the k-mesh. There is no spin–orbit coupling, zero-point motion or temperature.", "known_errors": "The main method missed its check against published measurements, most of them taken from abstracts or at second hand: Griffith's toughness was off by 64% (1.3 MPa√m) at the median of 12 measured planes of metallic crystals, and too low in 9, as plastic flow adds to the real one, and the order was right in 60% of the pairs whose measurements differ by over 30%. The plane of lowest toughness was one that is seen to cleave most readily in 36 of 47 crystals. In a sample of planes, a finer k-mesh or a thicker slab moved the work by under 1%, but by 3% where a face reconstructs deeply. Single points in a second code, our DFT code, on the same structures gave most works within 2%, and all within about 4%. With dispersion a slab still attracts its images: twice the vacuum raised such functionals' works by up to 0.013 J/m², which is 3% of a layered crystal's. A harder search of the wider cells was then added wherever a wider form competes, except in metallic elements, but such a plane may have a still lower one. The traction is that of the cut of the lowest rigid work, and on the learned potential another cut's peak is over 10% lower in 4% of planes.", "doubts": ["Some of these results are doubtful; see the notes after them."], "rigid_work_of_separation_J_per_m2": {"r2SCAN": 7.26, "PBEsol": 7.45, "RPBE": 6.34, "r2SCAN+rVV10": 7.95}, "relaxed_work_of_separation_J_per_m2": {"r2SCAN": 6.72, "PBEsol": 6.94, "RPBE": 5.86, "r2SCAN+rVV10": 7.41}, "relaxed_work_of_separation_in_a_wider_cell_J_per_m2": {"r2SCAN": 6.67, "PBEsol": 6.89, "RPBE": 5.82, "r2SCAN+rVV10": 7.36}, "agreement_on_the_lowest_work": "The methods span 1.54 J/m², or 23% of their mean size.", "peak_traction_GPa": {"r2SCAN": 41.3, "PBEsol": 41.4, "RPBE": 36.2, "r2SCAN+rVV10": 43.0}, "agreement_on_the_traction": "The methods span 6.8 GPa, or 17% of their mean size.", "opening_at_the_peak_r2SCAN_ang": 0.6, "Griffith_toughness_r2SCAN_MPa_sqrt_m": [1.52, 1.56], "stiffness_along_the_normal_r2SCAN_GPa": 448, "cut": {"bonds_broken_in_the_cell": "8 Mo–Mo of 2.73 Å, 6 Mo–Mo of 3.15 Å", "outermost_atoms": "1 Mo on both faces", "gap_between_its_atomic_planes_ang": 0.7, "bonds_broken_per_nm2": 63.0, "rigid_work_per_broken_bond_r2SCAN_eV": 0.72}, "perfect_crystal_r2SCAN": {"space_group": "Im-3m (229)", "conventional_cell_to_which_the_indices_refer": {"a_ang": 3.151}, "atoms": [{"element": "Mo", "neighbours_ang": "8 Mo at 2.729, 6 Mo at 3.151", "bader_charge_e": 0.0}]}, "rigid_opening_r2SCAN": {"columns": ["opening_ang", "energy_J_per_m2", "traction_GPa", "largest_moment_muB"], "rows": ["0 | 0.0 | -0.03 | –", "0.15 | 0.168 | 20.4 | –", "0.3 | 0.575 | 32.8 | –", "0.45 | 1.121 | 39.2 | –", "0.6 | 1.728 | 41.3 | –", "0.8 | 2.545 | 39.8 | –", "1.05 | 3.483 | 34.9 | –", "1.4 | 4.556 | 26.5 | –", "1.9 | 5.634 | 17.2 | –", "2.6 | 6.517 | 8.82 | –", "3.6 | 7.041 | 2.85 | 0.67", "apart | 7.257 | – | 0.72"]}, "starts_on_the_coarser_mesh_r2SCAN": [{"start": "the rigid cut", "work_J_per_m2": 6.72, "ended": "as the one given"}, {"start": "a shake of the best", "work_J_per_m2": 6.72}, {"start": "the potential's lowest", "cells": 2, "cut": "another, which is stepped", "work_J_per_m2": 6.67, "ended": "as the one given"}], "relaxed_slab_r2SCAN": {"work_function_eV": 4.08, "outermost_atoms_of_either_face": [{"element": "Mo", "depth_ang": 0.0, "moved_outwards_ang": -0.21, "moved_sideways_ang": 0.12, "neighbours_ang": "2 Mo at 2.562, 2 Mo at 2.574, 1 Mo at 2.945, 2 Mo at 3.151, 1 Mo at 3.248", "bader_charge_e": -0.13}, {"element": "Mo", "depth_ang": 0.55, "moved_outwards_ang": -0.05, "moved_sideways_ang": 0.05, "neighbours_ang": "2 Mo at 2.562, 2 Mo at 2.695, 2 Mo at 2.716, 1 Mo at 3.069, 1 Mo at 3.110, 2 Mo at 3.151", "bader_charge_e": -0.02}, {"element": "Mo", "depth_ang": 1.24, "moved_outwards_ang": -0.04, "moved_sideways_ang": 0.06, "neighbours_ang": "2 Mo at 2.656, 2 Mo at 2.716, 2 Mo at 2.751, 1 Mo at 3.078, 3 Mo at 3.154, 1 Mo at 3.248", "bader_charge_e": -0.06}, {"element": "Mo", "depth_ang": 1.86, "moved_outwards_ang": 0.05, "moved_sideways_ang": 0.01, "neighbours_ang": "2 Mo at 2.574, 2 Mo at 2.751, 4 Mo at 2.767, 1 Mo at 3.069, 1 Mo at 3.138, 2 Mo at 3.151, 1 Mo at 3.194", "bader_charge_e": 0.04}], "structure": {"cell_ang": [[3.151, 0.0, 0.0], [0.0, 7.047, 0.0], [0.0, 0.0, 27.3]], "atoms_ang": ["Mo 1.576 -2.232 6.459", "Mo 3.151 -4.177 7.008", "Mo 4.727 -6.278 7.701", "Mo 6.303 -8.448 8.317", "Mo 7.878 -10.583 9.100", "Mo 9.454 -12.700 9.746", "Mo 11.030 -14.816 10.488", "Mo 12.606 -16.915 11.178", "Mo 14.181 -19.026 11.887", "Mo 15.757 -21.140 12.592", "Mo 17.333 -23.254 13.297", "Mo 18.908 -25.368 14.001", "Mo 20.484 -27.482 14.706", "Mo 22.060 -29.596 15.411", "Mo 23.635 -31.708 16.120", "Mo 25.211 -33.807 16.810", "Mo 26.787 -35.922 17.552", "Mo 28.363 -38.039 18.199", "Mo 29.938 -40.175 18.981", "Mo 31.514 -42.344 19.597", "Mo 33.090 -44.445 20.290", "Mo 34.665 -46.390 20.839"]}}, "slab_in_the_wider_cell_r2SCAN": {"cell": "3.15 × 14.09 Å", "sort": "a stepped cut, which shares the atoms otherwise between the sides", "work_function_eV": 4.1, "outermost_atoms_of_either_face": [{"element": "Mo", "depth_ang": 0.0, "neighbours_ang": "2 Mo at 2.540, 2 Mo at 2.586, 1 Mo at 2.921, 2 Mo at 3.151, 1 Mo at 3.279", "bader_charge_e": -0.12}, {"element": "Mo", "depth_ang": 0.54, "neighbours_ang": "2 Mo at 2.540, 2 Mo at 2.706, 2 Mo at 2.736, 1 Mo at 3.086, 1 Mo at 3.119, 2 Mo at 3.151", "bader_charge_e": -0.03}, {"element": "Mo", "depth_ang": 0.66, "neighbours_ang": "2 Mo at 2.547, 2 Mo at 2.595, 1 Mo at 2.954, 2 Mo at 3.151, 1 Mo at 3.217", "bader_charge_e": -0.13}, {"element": "Mo", "depth_ang": 1.19, "neighbours_ang": "2 Mo at 2.547, 2 Mo at 2.706, 2 Mo at 2.770, 1 Mo at 3.076, 3 Mo at 3.155, 1 Mo at 3.279", "bader_charge_e": 0.02}, {"element": "Mo", "depth_ang": 1.29, "neighbours_ang": "2 Mo at 2.634, 2 Mo at 2.711, 2 Mo at 2.736, 2 Mo at 3.079, 2 Mo at 3.151", "bader_charge_e": -0.1}], "structure": {"cell_ang": [[3.151, 0.0, 0.0], [0.0, 14.093, 0.0], [0.0, 0.0, 28.0]], "atoms_ang": ["Mo -1.575 -2.281 6.477", "Mo -3.151 2.702 7.138", "Mo -3.151 -4.199 7.015", "Mo -4.727 0.773 7.672", "Mo -4.727 -6.306 7.767", "Mo -6.302 -1.407 8.331", "Mo -6.302 -8.425 8.382", "Mo -7.878 -3.537 9.114", "Mo -7.878 -10.558 9.023", "Mo -9.454 -5.654 9.774", "Mo -9.454 -12.705 9.783", "Mo -11.029 -7.779 10.470", "Mo -11.029 -14.808 10.461", "Mo -12.605 -9.872 11.170", "Mo -12.605 -16.916 11.203", "Mo -14.181 -11.977 11.882", "Mo -14.181 -19.035 11.899", "Mo -15.756 -14.092 12.592", "Mo -15.756 -21.138 12.592", "Mo -17.332 -16.206 13.296", "Mo -17.332 -23.252 13.296", "Mo -18.908 -18.320 14.001", "Mo -18.908 -25.366 14.001", "Mo -20.484 -20.434 14.706", "Mo -20.484 -27.480 14.706", "Mo -22.059 -22.548 15.410", "Mo -22.059 -29.594 15.410", "Mo -23.635 -24.650 16.103", "Mo -23.635 -31.709 16.120", "Mo -25.211 -26.769 16.799", "Mo -25.211 -33.814 16.831", "Mo -26.786 -28.878 17.541", "Mo -26.786 -35.907 17.531", "Mo -28.362 -30.981 18.218", "Mo -28.362 -38.032 18.228", "Mo -29.938 -33.128 18.979", "Mo -29.938 -40.148 18.888", "Mo -31.513 -35.261 19.620", "Mo -31.513 -42.279 19.671", "Mo -33.089 -37.380 20.235", "Mo -33.089 -44.459 20.330", "Mo -34.665 -39.487 20.986", "Mo -34.665 -46.388 20.864", "Mo -36.240 -41.405 21.525"]}}, "notes_on_the_results": {"doubts": ["From either of two starts, a single point for PBEsol's value kept under half the moments of the state that it repeats, so it may be another magnetic state's.", "From either of two starts, a single point for RPBE's value kept under half the moments of the state that it repeats, so it may be another magnetic state's.", "r²SCAN gave the host's atoms at the faces moments of up to 0.72 μB, though the crystal isn't a magnet. It tends to overstate metals' magnetism."]}, "run_times": ["r²SCAN relaxation of the crystal, in VASP (1 atoms): 178 s on 16 vCPUs (AMD EPYC).", "a search of cuts and their faces on the learned potential PET-MAD (22 atoms): 110 s on 16 vCPUs (AMD EPYC).", "r²SCAN relaxation of a slab, in VASP, 3 runs (22 to 44 atoms): 2,565 to 13,468 s each on 32 vCPUs (AMD EPYC, Intel Xeon).", "r²SCAN trial of moments, in VASP, 2 runs (22 to 44 atoms): 1,845 to 11,531 s each on 32 vCPUs (AMD EPYC).", "r²SCAN relaxation of a slab, from a shake, in VASP (22 atoms): 2,350 s on 32 vCPUs (AMD EPYC).", "r²SCAN single point of the closed cell, in VASP (22 atoms): 2,167 s on 32 vCPUs (AMD EPYC).", "r²SCAN single point of a slab, in VASP, 4 runs (22 to 44 atoms): 1,369 to 9,420 s each on 32 vCPUs (AMD EPYC, Intel Xeon).", "r²SCAN single point of a partly opened cut, in VASP, 10 runs (22 atoms): 1,158 to 7,292 s each on 32 vCPUs (AMD EPYC, Intel Xeon).", "PBEsol relaxation of the crystal, in VASP (1 atoms): 78 s on 16 vCPUs (AMD EPYC).", "PBEsol single point of the closed cell, in VASP (22 atoms): 709 s on 32 vCPUs (AMD EPYC).", "PBEsol single point of a slab, in VASP, 5 runs (22 to 44 atoms): 1,008 to 5,359 s each on 32 vCPUs (AMD EPYC, Intel Xeon).", "PBEsol single point of a partly opened cut, in VASP (22 atoms): 1,584 s on 32 vCPUs (AMD EPYC).", "RPBE relaxation of the crystal, in VASP (1 atoms): 36 s on 16 vCPUs (AMD EPYC).", "RPBE single point of the closed cell, in VASP (22 atoms): 1,462 s on 32 vCPUs (AMD EPYC).", "RPBE single point of a slab, in VASP, 5 runs (22 to 44 atoms): 838 to 6,697 s each on 32 vCPUs (AMD EPYC).", "RPBE single point of a partly opened cut, in VASP (22 atoms): 1,187 s on 32 vCPUs (Intel Xeon).", "r²SCAN+rVV10 single point of the closed cell, in VASP (22 atoms): 1,951 s on 32 vCPUs (AMD EPYC).", "r²SCAN+rVV10 single point of a slab, in VASP, 4 runs (22 to 44 atoms): 1,471 to 6,401 s each on 32 vCPUs (AMD EPYC).", "r²SCAN+rVV10 single point of a partly opened cut, in VASP (22 atoms): 1,608 s on 32 vCPUs (AMD EPYC).", "a search of faces in a wider cell on the learned potential PET-MAD, 3 runs (44 atoms): 206 to 263 s each on 16 vCPUs (AMD EPYC).", "r²SCAN phonons and stiffness of the unstrained crystal, in VASP (32 atoms): 2,504 s on 32 vCPUs (Intel Xeon)."]}